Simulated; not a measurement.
{"formula": "GaSnF5", "space_group": "C2/c", "property": "effective masses", "method": {"name": "r²SCAN without spin–orbit coupling or phonons, as the bare bands' conductivity masses, averaged over each edge's carriers at 300 K", "program": "The DFT code and BoltzTraP2 26.3.1", "known_error": "We have no test on bands as narrow as its holes', whose masses depend strongly on the functional, and whose real carriers often hop as small polarons, while in our tests the electrons' masses of 12 semiconductors were 8% off HSE06's."}, "notes": ["A carrier's mass is the harmonic mean over directions.", "The distance to the next band is the least at one k-point, among the states within 0.1 eV of the edge.", "Spin–orbit coupling on its heavy atoms can change the masses markedly.", "Values are capped at 50 mₑ. A heavier mass is only rough, and the interpolation's noise can make it far too light.", "Coordinates of k are in the reciprocal axes of the conventional cell.", "The remaining notes are on the crystal's structure and ground state.", "The gap of a halide in r²SCAN is typically 25 to 35% too narrow, by our tests."], "caution": "The crystal's structure or ground state is in some doubt; see the notes after the results.", "structure": {"cell": {"a": 7.309, "b": 7.459, "c": 7.27, "beta": 98.74}, "sites": [["Ga", "4a", 0, 0, 0], ["Sn", "4e", 0, 0.547, 0.25], ["F", "4e", 0, 0.0852, 0.25], ["F", "8f", 0.082, 0.2308, 0.5953], ["F", "8f", 0.2461, 0.0678, 0.0111]], "relaxed_in": "r²SCAN", "starting_structure": "a calculated one from the Alexandria database"}, "values": {"electron_mass_mₑ": 1.0, "electron_masses_by_direction_mₑ": {"along c": 0.54, "normal to the bc plane": 1.7, "along b": 1.9}, "electron_density_of_states_mass_mₑ": 1.2, "effective_density_of_conduction_states_at_300_K_per_cm3": 3.2e+19, "conduction_bottom_at": "Γ", "distance_to_the_next_conduction_band_eV": 0.81, "hole_mass_mₑ": 4.6, "hole_masses_by_direction_mₑ": {"at 2° from c": 1.7, "along b": 27, "at 2° from the normal to the bc plane": "over 50"}, "hole_density_of_states_mass_mₑ": 14, "effective_density_of_valence_states_at_300_K_per_cm3": 1.3e+21, "valence_top_at": "zone-boundary point k = (0.5, 0.5, 0)", "distance_to_the_next_valence_band_eV": 0.22}, "ground_state": {"method": "r²SCAN", "program": "dft", "energy_above_hull_meV_per_atom": 20, "magnetic_order": "none"}, "notes_on_the_results": {"notes": ["The valence band comes within 0.02 eV of its top at Γ too.", "Holes, whose edge lies at the zone-boundary point k = (0.5, 0.5, 0): 1.66 mₑ at 2° from c, 27.4 along b and 64 at 2° from the normal to the bc plane, with a harmonic mean of 4.59. Their band comes within 0.02 eV of that edge at Γ, where the gap counts as direct. Their density-of-states mass, with all bands and valleys, is 14.1 mₑ. At the edge's own wavevector, the next band lies 0.59 eV lower. Among the states within 0.1 eV of the edge, that vertical distance falls to about 0.22 eV.", "The remaining notes are on the crystal's structure and ground state.", "The crystal's relaxation moved far from the starting structure."]}, "run_times": {"this_property": ["r²SCAN single point with band energies, 5 runs (14 atoms, 50 k-points): from 7 s (bands at 77 k-points) to 18 s (bands at 320 k-points) on 16 vCPUs (AMD EPYC), summing to 59 s.", "r²SCAN single point with band energies (14 atoms, 50 k-points, bands at 1 k-point): 8 s on 4 vCPUs (AMD EPYC).", "BoltzTraP2, band interpolation and Boltzmann transport (14 atoms, 4 bands, 590 irreducible k-points): 5 s on 4 vCPUs (AMD EPYC).", "Together these used 17 vCPU-minutes."]}}